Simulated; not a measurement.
{"formula": "AcAlF6", "space_group": "R-3m", "property": "effective masses", "method": {"name": "r²SCAN without spin–orbit coupling or phonons, as the bare bands' conductivity masses, averaged over each edge's carriers at 300 K", "program": "The DFT code and BoltzTraP2 26.3.1", "known_error": "In our tests against HSE06 with spin–orbit coupling, r²SCAN's mean masses were 8% off for the electrons of 12 semiconductors and 13% off for the holes of nine, which were mostly too light."}, "notes": ["A carrier's mass is the harmonic mean over directions.", "The distance to the next band is the least at one k-point, among the states within 0.1 eV of the edge.", "The remaining notes are on the crystal's structure and ground state.", "The gap of a halide in r²SCAN is typically 25 to 35% too narrow, by our tests."], "values": {"electron_mass_mₑ": 0.45, "electron_masses_by_direction_mₑ": {"in the ab plane": 0.47, "along c": 0.43}, "electron_density_of_states_mass_mₑ": 0.45, "effective_density_of_conduction_states_at_300_K_per_cm3": 7.6e+18, "conduction_bottom_at": "Γ", "distance_to_the_next_conduction_band_eV": 1.62, "hole_mass_mₑ": 2.7, "hole_masses_by_direction_mₑ": {"in the ab plane": 2.0, "along c": 10}, "hole_density_of_states_mass_mₑ": 3.3, "effective_density_of_valence_states_at_300_K_per_cm3": 1.5e+20, "valence_top_at": "Γ", "distance_to_the_next_valence_band_eV": 0.49}, "structure": {"cell": {"a": 7.057, "c": 6.803}, "sites": [["Al", "3a", 0, 0, 0], ["Ac", "3b", 0, 0, 0.5], ["F", "18h", 0.1168, 0.8832, 0.1614]], "relaxed_in": "r²SCAN", "starting_structure": "a calculated one from the Open Quantum Materials Database"}, "ground_state": {"method": "r²SCAN", "program": "dft", "energy_above_hull_meV_per_atom": 0, "magnetic_order": "none"}, "run_times": {"this_property": ["r²SCAN single point with band energies, 4 runs (8 atoms, 100 k-points): from 5 s (bands at 61 k-points) to 9 s (bands at 164 k-points) on 4 vCPUs (Intel Xeon), summing to 26 s.", "r²SCAN single point with band energies, 2 runs (8 atoms, 100 k-points, bands at 320 k-points): 5 to 7 s each on 16 vCPUs (AMD EPYC).", "BoltzTraP2, band interpolation and Boltzmann transport (8 atoms, 2 bands, 295 irreducible k-points): 17 s on 4 vCPUs (AMD EPYC).", "Together these used 6.1 vCPU-minutes."]}}